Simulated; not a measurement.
{"film": "amorphous GeSe₂", "guest": "Pt", "charge": "0", "method": "Plane-wave PAW DFT in our DFT code, at Γ, in fixed periodic cells with one added atom of the guest. Many starts were proposed by a learned potential, and r²SCAN found every structure here, with a cutoff of 330 eV, coarse grids and a held total spin. Energies are single points at those structures, with a free spin and the program's search for lower electronic states, in r²SCAN, r²SCAN+rVV10 and PBEsol at 570 eV, and in HSE06 and DD-PBE0 at 510 eV. (The cutoffs are smooth, and the program's warnings quote their upper ends, 10% higher.) Another method may prefer another site, spin or path than r²SCAN's. DD-PBE0 is PBE0 with 1/ε∞ of exact exchange, here 0.18. A full shell with a wide gap was tested for a magnetic state only in r²SCAN. There is no spin–orbit coupling, and no thermal or zero-point term. A cell's highest filled and lowest empty Kohn–Sham levels are given where they lie at the guest, shifted for its images, which can put them outside the gap.", "cells": "The film is modelled by 6 periodic cells, with no surface, which were chosen from 10 for a low energy and a wide gap. First a learned NEP potential quenched them from the melt at a median rate of about 0.5 K/ps under 0.3 GPa, and the learned PET-MAD-S 1.6 annealed those. r²SCAN, in an earlier build of our DFT code, then aged each by keeping whichever of over 100 local disturbances lowered it, and r²SCAN+rVV10 relaxed it to zero stress. This record uses 3 of them. ", "check_against_measurements": "This film and charge haven't been checked. In the method's main check, which it missed, singly charged ions' barriers in SiO₂ and As₂Se₃ were about a quarter too low. Six looser comparisons were from 56% too low to 31% too high, and four disputed or doubtful measurements were missed by factors of 2 to 9.", "known_errors": "Cells' barriers scatter by a median 21% of their mean. A missed chain leaves a barrier too high, and a missed site too low. Searched twice as hard from another seed, 11 barriers under 2.8 eV moved by a mean of 7% (37% at worst). Higher ones are usually too high: 11 moved by a mean of 12% (39% at worst), mostly downwards. The RPA, at r²SCAN's structures, differed from 113 full shells' barriers by a mean of 4%, and VASP's r²SCAN from 14 barriers by 1%. In cells four times as large, 9 barriers at charge +1 moved by a mean of 1.4%, and 3 other saddles weren't found again. Real films have rarer and deeper traps, and other defects, than a few small cells do.", "film_alone": {"atoms_in_a_cell": {"Ge": 34, "Se": 68}, "density_g_per_cm3": 4.15, "r²SCAN_permittivity_at_Γ_as_a_median_of_three_cells": {"static": 7.86, "optical": 5.7}, "flaws_summed_over_these_cells": {"Ge with 2 bonds": 5, "Ge with 3 bonds": 3, "Se with 3 bonds": 4, "Se with 1 bonds": 1}}, "definitions": "A cell's barrier is the highest top on the lowest chain of hops found that takes the guest from its lowest site to a site at least 10 Å away, and counts from the lowest site. The search, in r²SCAN, pulled the guest from the low sites in many directions, ran elastic bands between some of them, converged the saddles that mattered, and relaxed to both sides of each. The other methods were run only at the first site and r²SCAN's one or two highest tops, so they can miss their own highest. It's that atom's own barrier, with no field and no other defect. The charge is the whole cell's, and the barrier has no correction for its images. The film's strain energy is that of its atoms as they stand, with the guest taken away, over the untouched film. Its lasting change compares the last site with the first, each emptied and relaxed. Two of the film's atoms count as bonded up to 0.33 Å over their covalent radii's sum, unless both are Si, Ge, B or P and they share two or more N, O or C neighbours. A bond is listed as broken or made only if their distance also changes by over 0.5 Å, and a metal's contacts with metals, Si or Ge aren't listed.", "this_charge's_mean_energy_over_the_stablest_at_mid-gap_eV": {"r²SCAN": 0.0, "HSE06": 0.0}, "mean_barrier_eV": {"r²SCAN": 1.89, "r²SCAN+rVV10": 1.88, "PBEsol": 1.79, "HSE06": 1.96, "DD-PBE0": 1.89}, "methods_spread_percent_of_r²SCAN's": 9, "methods_agree_on_the_cells'_order": true, "rates": {"about": "log₁₀ of the rate a second of such a move, from each method's mean barrier, with an assumed prefactor of 10¹³ a second, no field, and the film and the charge unchanged. An error of 0.2 eV is 1.5 powers of ten at 400 °C.", "100 °C": {"r²SCAN": -12.5, "r²SCAN+rVV10": -12.4, "PBEsol": -11.2, "HSE06": -13.5, "DD-PBE0": -12.5, "r²SCAN's_slowest_and_fastest_cells": [-18.0, -8.3]}, "400 °C": {"r²SCAN": -1.2, "r²SCAN+rVV10": -1.1, "PBEsol": -0.4, "HSE06": -1.7, "DD-PBE0": -1.2, "r²SCAN's_slowest_and_fastest_cells": [-4.2, 1.2]}}, "by_cell": {"cell 1": {"search": "7 paths that a learned potential proposed, 132 pulls (22 of them drawing together atoms of the film that had lost a bond) and 4 bands met 147 sites and 29 converged saddles, in 9,197 force calls, of which the last 3,737 gained little or nothing.", "barrier_eV": {"r²SCAN": 2.3, "r²SCAN+rVV10": 2.3, "PBEsol": 2.28, "HSE06": 2.41, "DD-PBE0": 2.31}, "r²SCAN": {"lowest_site": {"film's_bonds_changed": {"broken": {"Ge–Se": 1}}, "neighbours_Å": "Ge 2.38, Se 2.44, Se 2.46, Ge 2.55, Se 2.67", "guest's_Bader_charge_e": -0.29, "cell's_moment_μB": 0, "film's_strain_energy_eV": 1.75, "atoms_within_3.6_Å_of_the_guest_xyz": "Ge -2.35 -0.36 -0.03; Se 0.30 -2.40 0.29; Se -0.03 2.43 -0.37; Ge -0.41 0.20 2.51; Se 1.41 -0.05 -2.26; Se -2.13 -1.45 -2.20; Ge -0.84 0.64 -3.28"}, "highest_top": {"distance_from_the_lowest_site_Å": 1.9, "film's_bonds_changed_since_then": {"made": {"Ge–Se": 2}}, "neighbours_Å": "Se 2.32, Se 2.41, Se 2.62", "guest's_Bader_charge_e": -0.15, "cell's_moment_μB": 0, "highest_filled_level": {"share_on_the_guest": 0.33}, "film's_strain_energy_eV": 0.18, "atoms_within_3.6_Å_of_the_guest_xyz": "Se -1.81 -0.15 1.44; Se 0.29 0.76 -2.27; Se 2.37 -0.37 1.05"}, "hops": [{"top_eV": 1.83, "top_is": "the highest point of a pull or a band, as no saddle converged", "neighbours_at_the_top_Å": "Ge 2.38, Se 2.46, Se 2.55, Se 2.63", "next_site_eV": 0.02, "neighbours_there_Å": "Ge 2.38, Se 2.43, Se 2.46, Ge 2.54, Se 2.67", "guest_moves_Å": 0.1, "film's_largest_move_Å": 0.9}, {"top_eV": 2.3, "neighbours_at_the_top_Å": "Se 2.32, Se 2.41, Se 2.62", "next_site_eV": 0.78, "neighbours_there_Å": "Ge 2.34, Se 2.40, Se 2.49, Se 2.57", "guest_moves_Å": 3.4, "film's_largest_move_Å": 1.9, "lesser_sites_passed": 3}, {"top_eV": 2.02, "neighbours_at_the_top_Å": "Ge 2.32, Se 2.45, Se 2.49, Se 2.63", "next_site_eV": 1.17, "neighbours_there_Å": "Ge 2.40, Se 2.42, Se 2.51, Se 2.59", "guest_moves_Å": 3.5, "film's_largest_move_Å": 1.0, "lesser_sites_passed": 1}, {"top_eV": 2.0, "neighbours_at_the_top_Å": "Se 2.39, Se 2.48, Ge 2.55, Ge 2.77, Se 3.13", "next_site_eV": 1.15, "neighbours_there_Å": "Se 2.40, Ge 2.42, Se 2.50, Se 2.61", "guest_moves_Å": 1.7, "film's_largest_move_Å": 1.7}, {"top_eV": 2.27, "neighbours_at_the_top_Å": "Se 2.48, Se 2.51, Ge 2.51, Se 2.52, Se 2.60", "next_site_eV": 0.97, "neighbours_there_Å": "Se 2.42, Se 2.43, Se 2.44, Se 2.46", "guest_moves_Å": 4.7, "film's_largest_move_Å": 2.5, "lesser_sites_passed": 7}, {"top_eV": 1.93, "neighbours_at_the_top_Å": "Se 2.34, Se 2.42, Se 2.54, Ge 2.56, Se 2.93", "next_site_eV": 0.82, "neighbours_there_Å": "Se 2.40, Se 2.44, Se 2.50, Se 2.51", "guest_moves_Å": 2.2, "film's_largest_move_Å": 2.1, "lesser_sites_passed": 1}], "film's_bonds_changed_at_the_end": {"broken": {"Se–Se": 1}, "made": {"Ge–Se": 1}}, "lasting_change_in_the_film_eV": -0.56}}, "cell 2": {"search": "292 pulls and 22 bands met 225 sites and 48 converged saddles, in 20,049 force calls, of which the last 2,651 gained little or nothing.", "barrier_eV": {"r²SCAN": 1.78, "r²SCAN+rVV10": 1.76, "PBEsol": 1.67, "HSE06": 1.93, "DD-PBE0": 1.86}, "r²SCAN": {"lowest_site": {"film's_bonds_changed": {"broken": {"Ge–Se": 2, "Se–Se": 1}, "made": {"Ge–Se": 2}}, "neighbours_Å": "Se 2.39, Ge 2.39, Se 2.42, Se 2.50", "guest's_Bader_charge_e": -0.14, "cell's_moment_μB": 0, "highest_filled_level": {"share_on_the_guest": 0.23}, "film's_strain_energy_eV": 1.9, "atoms_within_3.6_Å_of_the_guest_xyz": "Se 1.86 -1.48 0.20; Ge -0.35 -0.17 2.36; Se -1.00 2.20 -0.18; Se -0.15 -0.08 -2.50; Ge 0.09 2.95 1.74"}, "highest_top": {"distance_from_the_lowest_site_Å": 5.6, "film's_bonds_changed_since_then": {"broken": {"Ge–Se": 2}, "made": {"Ge–Ge": 1, "Ge–Se": 1, "Se–Se": 1}}, "neighbours_Å": "Ge 2.38, Se 2.50, Se 2.66, Se 2.67, Se 2.80", "guest's_Bader_charge_e": -0.19, "cell's_moment_μB": 0, "highest_filled_level": {"share_on_the_guest": 0.33}, "film's_strain_energy_eV": 1.04, "atoms_within_3.6_Å_of_the_guest_xyz": "Ge -1.38 0.68 -1.81; Se 0.77 -0.10 -2.38; Se 0.47 -0.23 2.61; Se -2.49 -0.40 0.89; Se 2.12 1.81 0.29; Se 2.31 -2.49 0.24"}, "hops": [{"top_eV": 0.66, "neighbours_at_the_top_Å": "Ge 2.43, Ge 2.45, Se 2.47, Se 2.50, Se 2.52, Ge 2.98", "next_site_eV": 0.03, "neighbours_there_Å": "Ge 2.40, Ge 2.40, Se 2.41, Ge 2.45, Se 2.76", "guest_moves_Å": 1.7, "film's_largest_move_Å": 2.8, "lesser_sites_passed": 5}, {"top_eV": 1.49, "top_is": "the highest point of a pull or a band, as no saddle converged", "neighbours_at_the_top_Å": "Ge 2.34, Se 2.43, Se 2.44, Se 2.54", "next_site_eV": 0.85, "neighbours_there_Å": "Ge 2.34, Se 2.40, Se 2.48, Se 2.52", "guest_moves_Å": 2.2, "film's_largest_move_Å": 0.9}, {"top_eV": 1.78, "neighbours_at_the_top_Å": "Ge 2.32, Se 2.35, Se 2.46", "next_site_eV": 0.74, "neighbours_there_Å": "Ge 2.37, Se 2.42, Se 2.47, Se 2.62", "guest_moves_Å": 3.0, "film's_largest_move_Å": 2.2, "lesser_sites_passed": 3}, {"top_eV": 1.78, "neighbours_at_the_top_Å": "Ge 2.38, Se 2.50, Se 2.66, Se 2.67, Se 2.80", "next_site_eV": 0.82, "neighbours_there_Å": "Ge 2.34, Se 2.37, Se 2.47, Se 2.64", "guest_moves_Å": 2.4, "film's_largest_move_Å": 1.4, "lesser_sites_passed": 2}, {"top_eV": 1.4, "neighbours_at_the_top_Å": "Ge 2.34, Se 2.44, Se 2.44, Se 2.98, Se 3.00", "next_site_eV": 0.47, "neighbours_there_Å": "Ge 2.38, Se 2.41, Se 2.45, Se 2.62", "guest_moves_Å": 3.1, "film's_largest_move_Å": 1.6, "lesser_sites_passed": 3}, {"top_eV": 1.59, "neighbours_at_the_top_Å": "Se 2.31, Ge 2.35, Se 2.52", "next_site_eV": 1.56, "neighbours_there_Å": "Se 2.34, Ge 2.36, Se 2.47, Se 2.95", "guest_moves_Å": 4.4, "film's_largest_move_Å": 2.3, "lesser_sites_passed": 3}], "film's_bonds_changed_at_the_end": {"broken": {"Ge–Se": 3}, "made": {"Ge–Ge": 1, "Ge–Se": 2, "Se–Se": 1}}, "lasting_change_in_the_film_eV": -0.51}}, "cell 3": {"search": "279 pulls and 12 bands met 177 sites and 31 converged saddles, in 14,941 force calls, of which the last 4,384 gained little or nothing.", "barrier_eV": {"r²SCAN": 1.58, "r²SCAN+rVV10": 1.59, "PBEsol": 1.42, "HSE06": 1.53, "DD-PBE0": 1.49}, "r²SCAN": {"lowest_site": {"film's_bonds_changed": {"broken": {"Se–Se": 1}}, "neighbours_Å": "Ge 2.40, Se 2.44, Se 2.46, Se 2.50", "guest's_Bader_charge_e": -0.11, "cell's_moment_μB": 0, "film's_strain_energy_eV": 1.95, "atoms_within_3.6_Å_of_the_guest_xyz": "Ge 1.67 -0.33 1.69; Se -0.48 2.19 0.97; Se 0.40 -2.17 -1.10; Se -1.97 0.29 -1.52; Ge 1.66 2.78 0.33; Se 2.65 1.57 -1.47"}, "highest_top": {"distance_from_the_lowest_site_Å": 5.0, "film's_bonds_changed_since_then": {"made": {"Se–Se": 1}}, "neighbours_Å": "Se 2.38, Ge 2.40, Se 2.53, Se 2.70, Ge 2.98", "guest's_Bader_charge_e": -0.27, "cell's_moment_μB": 0, "film's_strain_energy_eV": 1.21, "atoms_within_3.6_Å_of_the_guest_xyz": "Se -0.55 0.38 2.28; Ge 1.08 -1.57 1.45; Se 0.97 0.62 -2.26; Se -1.64 -1.57 -1.46; Ge 0.65 -1.74 -2.33; Ge 1.68 1.27 2.37; Se 1.99 -2.78 -0.62"}, "hops": [{"top_eV": 0.75, "neighbours_at_the_top_Å": "Ge 2.31, Se 2.45, Se 2.47, Ge 3.04", "next_site_eV": 0.04, "neighbours_there_Å": "Ge 2.36, Se 2.45, Ge 2.45, Se 2.70, Se 2.90", "guest_moves_Å": 2.0, "film's_largest_move_Å": 2.0, "lesser_sites_passed": 2}, {"top_eV": 1.45, "neighbours_at_the_top_Å": "Se 2.36, Se 2.40, Ge 2.46, Ge 2.47", "next_site_eV": 1.11, "neighbours_there_Å": "Se 2.35, Ge 2.38, Se 2.38", "guest_moves_Å": 2.7, "film's_largest_move_Å": 1.8, "lesser_sites_passed": 1}, {"top_eV": 1.58, "neighbours_at_the_top_Å": "Se 2.38, Ge 2.40, Se 2.53, Se 2.70, Ge 2.98", "next_site_eV": 1.12, "neighbours_there_Å": "Ge 2.41, Se 2.41, Se 2.47, Ge 2.65, Se 2.74", "guest_moves_Å": 1.6, "film's_largest_move_Å": 1.3}, {"top_eV": 1.53, "neighbours_at_the_top_Å": "Ge 2.33, Se 2.39, Se 2.50, Se 2.67", "next_site_eV": 1.22, "neighbours_there_Å": "Ge 2.29, Se 2.38, Se 2.48, Se 2.60", "guest_moves_Å": 1.7, "film's_largest_move_Å": 0.9}, {"top_eV": 1.46, "neighbours_at_the_top_Å": "Ge 2.31, Se 2.33, Se 2.40", "next_site_eV": 0.96, "neighbours_there_Å": "Ge 2.34, Se 2.44, Se 2.44, Se 2.81", "guest_moves_Å": 3.2, "film's_largest_move_Å": 0.9, "lesser_sites_passed": 3}, {"top_eV": 1.39, "neighbours_at_the_top_Å": "Ge 2.32, Se 2.38, Se 2.55, Se 2.88", "next_site_eV": 0.83, "neighbours_there_Å": "Ge 2.37, Se 2.40, Se 2.48, Se 2.51", "guest_moves_Å": 2.3, "film's_largest_move_Å": 0.8, "lesser_sites_passed": 2}], "film's_bonds_changed_at_the_end": {"broken": {"Ge–Se": 1}, "made": {"Se–Se": 1}}, "lasting_change_in_the_film_eV": 0.0}}}, "doubts": ["Some of these results are doubtful; see the notes after them."], "notes_on_the_results": {"doubts": ["At the lowest site in cell 1, the guest binds to or undoes a flaw of the cell's own (Ge with 2 bonds), which may hold some of the charge, and may be rarer in a real film.", "At the lowest site in cell 2, the guest binds to or undoes a flaw of the cell's own (Ge with 3 bonds, Se with 3 bonds), which may hold some of the charge, and may be rarer in a real film.", "At the lowest site in cell 3, the guest binds to or undoes a flaw of the cell's own (Ge with 3 bonds), which may hold some of the charge, and may be rarer in a real film."]}, "run_times": ["further relaxations at one charge, in r²SCAN at the searches' cutoff, in our DFT code, 3 runs (103 atoms): 156 to 205 s each on one H100.", "a stretch of the search for hops, in r²SCAN at the searches' cutoff, in our DFT code, 5 runs (103 atoms): 453 to 2,107 s each on one H100.", "searches for saddles and their ends with a learned potential, and not DFT, 2 runs (103 atoms): 187 to 409 s each on one shared H100.", "saddles from proposed paths, in r²SCAN at the searches' cutoff, in our DFT code (103 atoms): 490 s on one H100.", "single points in r²SCAN, with the search for lower states, in our DFT code, 11 runs (102 to 103 atoms): 475 to 2,040 s each on 8 vCPUs (AMD EPYC 9755).", "single points in r²SCAN, then r²SCAN+rVV10, then PBEsol, with the search for lower states, in our DFT code, 9 runs (103 atoms): 512 to 1,050 s each on 8 vCPUs (AMD EPYC 9755).", "single points in HSE06, then DD-PBE0, with the search for lower states, in our DFT code, 9 runs (103 atoms): 57 to 85 s each on one H100.", "relaxations of the film with the guest taken out, in r²SCAN at the searches' cutoff, in our DFT code, 3 runs (102 atoms): 590 to 735 s each on 4 vCPUs (AMD EPYC 9755).", "bands that could complete a lower chain, in r²SCAN at the searches' cutoff, in our DFT code, 3 runs (103 atoms): 72 to 81 s each on one H100."]}